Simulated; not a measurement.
{"formula": "La2NpPuN6", "space_group": "P2_1/c", "property": "effective masses", "method": {"name": "r²SCAN without spin–orbit coupling or phonons, as the bare bands' conductivity masses, averaged over each edge's carriers at 300 K", "program": "The DFT code and BoltzTraP2 26.3.1"}, "notes": ["A carrier's mass is the harmonic mean over directions.", "The distance to the next band is the least at one k-point, among the states within 0.1 eV of the edge.", "The moments are held in their order, which a real crystal may have lost at 300 K. Another order, even of nearly the same energy, can halve or double a heavy mass.", "In reality an actinide's 5f bands are much changed by spin–orbit coupling and by correlation, which are left out, so the figures for any edge that is made of them are only a rough guide.", "The remaining notes are on the crystal's structure and ground state.", "A partly filled 5f shell has several states in r²SCAN, and a calculation can end in one that is up to 0.1 eV per atom above the lowest, with another gap and another ranking of the magnetic orders.", "The ground state's moments on neptunium and plutonium are the spins alone, without the orbital moments that spin–orbit coupling brings. The real moments on neptunium and plutonium, and their order, may be quite different, or they may vanish.", "r²SCAN puts the filled 5f levels of neptunium and plutonium too high and the empty ones too low, so the real gap may be much wider than r²SCAN's.", "The ground state's two gaps alone don't show whether spin–orbit coupling has inverted the bands.", "With spin–orbit coupling a gap in r²SCAN is usually too narrow, unless the bands are inverted, so it needn't be nearer the real one than the gap without.", "r²SCAN can choose the wrong magnetic order, or give one to a crystal that really has none."], "caution": "Some of these results are doubtful; see the notes after them.", "values": {"electron_mass_mₑ": 6.5, "electron_masses_by_direction_mₑ": {"at 12° from the normal to the ab plane": 3.2, "at 12° from a": 11, "along b": 16}, "electron_density_of_states_mass_mₑ": 11, "effective_density_of_conduction_states_at_300_K_per_cm3": 8.9e+20, "conduction_bottom_at": "Γ", "distance_to_the_next_conduction_band_of_its_spin_eV": 0.12, "hole_mass_mₑ": 8.7, "hole_masses_by_direction_mₑ": {"along a": 5.0, "normal to the ab plane": 12, "along b": 16}, "hole_density_of_states_mass_mₑ": 7.1, "effective_density_of_valence_states_at_300_K_per_cm3": 4.7e+20, "valence_top_at": "Γ", "distance_to_the_next_valence_band_of_its_spin_eV": 0.0}, "structure": {"cell": {"a": 5.876, "b": 6.05, "c": 10.206, "beta": 123.99}, "sites": [["La", "4e", 0.2612, 0.0462, 0.7556], ["Np", "2a", 0, 0, 0], ["Pu", "2d", 0.5, 0, 0.5], ["N", "4e", 0.1407, 0.0263, 0.2338], ["N", "4e", 0.2889, 0.6847, 0.0482], ["N", "4e", 0.3245, 0.1946, 0.0425]], "relaxed_in": "r²SCAN", "starting_structure": "a calculated one from the Alexandria database"}, "ground_state": {"method": "r²SCAN", "program": "dft", "energy_above_hull_meV_per_atom": 13, "magnetic_order": "antiferromagnetic", "kind_of_order_is_decided_in_this_method": false}, "notes_on_the_results": {"notes": ["Spin–orbit coupling, which is left out, takes much of r²SCAN's gap, so the real masses may be far from these, and even several times lighter.", "The gap of these bands, 0.92 eV, is well under HSE06's, 2.01, so their edges may be other states than the real ones, or have other shapes.", "The remaining notes are on the crystal's structure and ground state.", "The magnetic order is undecided, since the lowest states are too close to rank with confidence.", "The gap depends on the order: in r²SCAN and on the same k-points, another state, with a net moment of 1.0 μB per formula unit, has a gap that is 0.18 eV narrower."], "on_the_method": {"known_error": "We have no test on magnets or on bands as narrow as its electrons' and holes', whose masses depend strongly on the functional, and whose real carriers often hop as small polarons."}}, "run_times": {"this_property": ["r²SCAN single point with band energies, 5 runs (20 atoms, 126 k-points, spin-polarised): from 2.4 min (bands at 101 k-points) to 3.9 min (bands at 299 k-points) on 16 vCPUs, summing to 16 min.", "BoltzTraP2, band interpolation and Boltzmann transport (20 atoms, 20 bands, 448 irreducible k-points): 11 s on 4 vCPUs (AMD EPYC).", "Together these used 4.2 vCPU-hours."]}}